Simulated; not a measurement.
{"formula": "YAu5", "space_group": "F-43m", "property": "optical response and colour of a metal", "method": {"name": "r²SCAN", "program": "dft", "known_error": "In our tests on 21 metals, its reflectance near 633 nm missed the measured one by 4 percentage points in the median, but by 19 to 28 in copper, TiN and AuAl₂, and in an earlier test by 38 in VN."}, "notes": ["The spectrum is that of independent particles, without local fields or spin–orbit coupling. The free electrons' damping isn't calculated, but taken as 0.1 eV. The transitions between bands are smeared by 0.1 eV, and their lifetimes, which would smooth peaks and dips, are left out.", "A reflectance is a flat surface's at normal incidence, and the colour is that of its mirror reflection in daylight. They and ε are means over polarisations. The film is free-standing and has that mean ε, and the sunlight is AM1.5G. The sphere is far smaller than the wavelength, and a value for a range is a mean over photon energy. The dip is the lowest clear local minimum from 390 to 750 nm, and its place is only rough.", "r²SCAN puts the filled d bands of Au too high, so any transitions from them begin too low, in a true metal by some tenths of an eV.", "The lowest plasmon is taken as the first energy at which ε₁ rises through zero with an ε₂ under 2, or under 5 if that zero is sharp."], "values": {"unscreened_plasma_energy_of_free_electrons_eV": 3.65, "lowest_plasmon_eV": null, "interband_onset_eV": null, "reflectance_percent": {"450 nm": 60, "550 nm": 56, "633 nm": 55, "650 nm": 56}, "permittivity_at_633_nm": {"ε1": -2.5, "ε2": 18}, "dip_in_reflectance": {"wavelength_nm": 610, "reflectance_percent": 53}, "interband_ε2": {"0.5 eV": 118, "0.75 eV": 53, "1 eV": 23, "1.25 eV": 19, "1.5 eV": 21, "2 eV": 18, "3 eV": 8.7, "5 eV": 6.2}, "plasmonic_quality_−ε1/ε2_at_633_nm": 0.14, "colour_CIELAB": {"L*": 80, "a*": -2, "b*": -3, "C*": 4}, "sunlight_absorbed_by_an_opaque_piece_percent": 38, "daylight_through_a_10_nm_film_percent": 22, "absorption_of_a_small_sphere_in_water_um2_per_um3": {"400 to 700 nm": 18, "700 to 1350 nm": 6.1}, "mean_interband_ε2_from_800_to_2500_nm": 39}, "structure": {"cell": {"a": 7.757}, "sites": [["Y", "4a", 0, 0, 0], ["Au", "4c", 0.25, 0.25, 0.25], ["Au", "16e", 0.6247, 0.6247, 0.6247]], "relaxed_in": "r²SCAN", "starting_structure": "a guess, made by putting other elements into a known structure and scaling its cell"}, "ground_state": {"method": "r²SCAN", "program": "dft", "energy_above_hull_meV_per_atom": 50, "magnetic_order": "none"}, "notes_on_the_results": {"notes": ["The mean ε₁ first rises through zero at 4.69 eV, but with an ε₂ of 5.2 that is too damped to count as a plasmon. The mean ε has no plasmon up to 23 eV.", "Up to 8 eV, the mean ε₂ of the transitions between bands has a local peak of 7.7 at 5.5 eV. It is already over 1 at 0.3 eV, the lowest energy that is looked at, so no onset is given.", "Between 0.5 and 5 eV, a small sphere of it in water absorbs with its most prominent peak at 4.46 eV, where its cross-section for each volume is 80 μm² per μm³ and ε is −1.7 + 5.4i. The sphere's plasmon needs ε₁ near −3.5 and a small ε₂."]}, "run_times": {"this_property": ["r²SCAN single point with independent-particle optics (6 atoms, 8×8×8 k-mesh, 94 bands, k·p interpolation between the k-points): 28 s on 4 vCPUs (AMD EPYC)."]}}